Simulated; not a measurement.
{"formula": "TiN", "space_group": "P6_3/mmc", "property": "plasma frequency and Fermi velocity", "method": {"name": "r²SCAN", "program": "The DFT code and BoltzTraP2 26.3.1", "known_error": "In our tests on 28 metals, its plasma frequencies missed the measured ones by 13% in the median and were mostly too high, most of all in the magnets Fe and FeSn, at 1.7 and 2.6 times the measured."}, "notes": ["BoltzTraP2 interpolated the bands from 360 irreducible k-points. The sums over the Fermi surface are at 300 K, without spin–orbit coupling. The plasma frequency is Drude's, unscreened. All electrons are taken to have one mean free path λ, which isn't calculated. Correlations that make electrons heavier are left out."], "values": {"plasma_frequency_eV": 5.59, "rms_fermi_velocity_1e5_m_per_s": 5.26, "resistivity_times_mean_free_path_1e-16_ohm_m2": 8.62, "lowest_plasma_frequency_eV": 5.22, "highest_plasma_frequency_eV": 6.25, "resistivity_times_mean_free_path_along_best_axis_1e-16_ohm_m2": 7.13, "resistivity_times_mean_free_path_along_worst_axis_1e-16_ohm_m2": 9.64}, "measured": ["Measured on TiN (Fm-3m): plasma energy 7 eV."], "structure": {"cell": {"a": 3.492, "c": 4.212}, "sites": [["Ti", "2c", "1/3", "2/3", 0.25], ["N", "2d", "1/3", "2/3", 0.75]], "relaxed_in": "r²SCAN", "starting_structure": "a calculated one from the Alexandria database"}, "ground_state": {"method": "r²SCAN", "program": "dft", "energy_above_hull_meV_per_atom": 110, "magnetic_order": "none"}, "notes_on_the_results": {"notes": ["The plasma frequency is 5.22 eV in the ab plane and 6.25 along c, with a root mean square of 5.59. On their own k-mesh, these sums have 0.48 states per eV and atom at the Fermi level.", "The resistivity times λ is 9.64 × 10⁻¹⁶ Ω m² in the ab plane and 7.13 along c, with a harmonic mean of 8.62.", "The remaining notes are on the crystal's structure and ground state.", "The crystal lies 110 meV per atom above another structure of this formula, a measured one (COD 1100036) in space group Fm-3m."]}, "run_times": {"this_property": ["r²SCAN single point with band energies, 3 runs (4 atoms, 1,210 k-points): from 6 s (bands at 126 k-points) to 7 s (bands at 320 k-points) on 4 vCPUs (AMD EPYC), summing to 20 s.", "BoltzTraP2, band interpolation and Boltzmann transport, 2 runs (4 atoms, 2 bands): 6 s (126 irreducible k-points) and 6 s (360 irreducible k-points) on 4 vCPUs (Intel Xeon).", "Together these used 2.1 vCPU-minutes."]}}